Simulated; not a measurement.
{"formula": "MnV4S8", "space_group": "F-43m", "property": "relaxed structure and formation energy", "method": {"name": "r²SCAN", "program": "dft", "known_error": "On compounds other than oxides and halides in our tests, it missed measured formation enthalpies by 0.06 eV per atom and volumes by 1.6% on average. Its competing phases and elements may have used any of our builds. Put on one zero, their energies agreed within 0.13 meV per atom in nine of ten, but about one magnetic run in fifty ended in another state."}, "notes": ["A learned potential took the relaxation's first steps, and DFT finished it. No distortion of lower symmetry was looked for, except any that an order of spins or orbitals brings, so the crystal may be unstable against one.", "The hull is built from a list of measured and predicted phases of these elements, in the same method. Most of those were relaxed by a learned potential and then loosely by DFT, which in a few left the potential's cell as it was.", "In our tests the cohesive energies of 22 transition metals missed by 0.4 eV per atom on average, and a compound carries its elements' errors in proportion.", "A label such as S1 counts that element's sites, in the structure's order.", "r²SCAN can choose the wrong magnetic order, or give one to a crystal that really has none."], "caution": "Some of these results are doubtful; see the notes after them.", "structure": {"cell": {"a": 9.83}, "sites": [["Mn", "4a", 0, 0, 0], ["V", "16e", 0.3891, 0.3891, 0.3891], ["S", "16e", 0.137, 0.137, 0.137], ["S", "16e", 0.6252, 0.6252, 0.6252]], "relaxed_in": "r²SCAN", "before_relaxation": {"source": "a calculated one from the Alexandria database", "space_group": "F-43m", "cell": {"a": 9.802}, "sites": [["Mn", "4a", 0, 0, 0], ["V", "16e", 0.3901, 0.3901, 0.3901], ["S", "16e", 0.1369, 0.1369, 0.1369], ["S", "16e", 0.6265, 0.6265, 0.6265]]}}, "values": {"formation_energy_eV_per_atom": -1.148, "energy_above_hull_meV_per_atom": 0, "cohesive_energy_eV_per_atom": 4.65, "band_gap_eV": 0.37, "gap_is_direct": false, "least_direct_gap_eV": 0.46, "density_g_per_cm3": 3.6, "volume_Å3_per_atom": 18.26, "magnetic_order": "ferromagnetic", "kind_of_order_is_decided_in_this_method": true, "net_moment_μB_per_formula_unit": 11.0, "dimensions_of_bonding": 3, "is_polar": false, "nearest_neighbours_Å": {"Mn–S": 2.33, "V–S": 2.33}, "neighbours": {"Mn": "4 S at 2.33 Å [MnS₄ tetrahedron]", "V": "6 S (3 at 2.33 and 3 at 2.50 Å) and 3 V at 3.08 Å [VS₆ octahedron, angles 78 to 97°]", "S1": "1 Mn at 2.33 Å and 3 V at 2.50 Å", "S2": "3 V at 2.33 Å"}, "lowest_mixture_of_other_formulas": [{"formula": "V5S8", "space_group": "C2/m", "share_of_atoms": 0.8, "formation_energy_eV_per_atom": -1.2, "structure_is_from": "the Materials Project"}, {"formula": "MnS2", "space_group": "P-3m1", "share_of_atoms": 0.139, "formation_energy_eV_per_atom": -0.782, "structure_is_by_analogy": true}, {"formula": "MnS", "space_group": "F-43m", "share_of_atoms": 0.061, "formation_energy_eV_per_atom": -1.12, "structure_is_from": "the Materials Project"}], "energy_above_that_mixture_meV_per_atom": -11}, "notes_on_the_results": {"notes": ["Through its 4 S, Mn shares corners with 12 V. Through its 6 S, V shares edges with 6 V, and corners with 3 Mn.", "The formation energy is relative to antiferromagnetic δ-Mn (lower in r²SCAN than its usual form), bcc V and orthorhombic S₈.", "The MnS in the mixture lies 45 meV per atom below its usual form, which is in space group Fm-3m (COD 9008675).", "Another structure of this formula, one built by analogy in space group P-1, lies 11 meV per atom above the crystal.", "The band gap runs from the top of the valence bands at Γ in the majority spin to the bottom of the conduction bands at Γ in the other. The least direct gap within one spin lies at Γ.", "Without a U, the gap in r²SCAN of a compound with moments on an open d shell can be several times too narrow."]}, "run_times": {"relaxation_and_ground_state": ["The learned potential PET-OMat, first guess at the structure, which DFT may not use (13 atoms): 7 s on 4 vCPUs (Intel Xeon).", "r²SCAN single point, 10 runs (spin-polarised): from 9 s (13 atoms, 4×4×4 k-mesh, light settings) to 24 s (13 atoms, 6×6×6 k-mesh) on 4 vCPUs, summing to 2.5 min.", "r²SCAN single point, 2 runs (26 atoms, spin-polarised): 16 s (32 k-points, light settings) and 29 s (108 k-points) on 16 vCPUs (Intel Xeon).", "r²SCAN relaxation, 2 runs (spin-polarised): 14 s (13 atoms, 6×6×6 k-mesh, 6 steps) and 46 s (26 atoms, 108 k-points, 5 steps) on 16 vCPUs (Intel Xeon).", "r²SCAN single point (26 atoms, 32 k-points, spin-polarised, light settings): 31 s on 16 vCPUs (Intel Xeon).", "r²SCAN single point with band energies (13 atoms, 6×6×6 k-mesh, bands at 29 k-points, spin-polarised): 19 s on 16 vCPUs (Intel Xeon).", "r²SCAN single point with band energies (13 atoms, 6×6×6 k-mesh, bands at 2 k-points, spin-polarised): 12 s on 4 vCPUs (AMD EPYC).", "Together these used 52 vCPU-minutes."]}}